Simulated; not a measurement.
{"formula": "Zn2TeS", "space_group": "Cm", "property": "point defect", "of": {"defect": "Te vacancy", "site": ["Te", "2a", 0.4256, 0, 0.7915]}, "method": {"name": "HSE06 supercell at one k-point, with the atoms held where r²SCAN left them after a search in PBEsol, and corrected for its size", "program": "VASP 6.6.1, with our DFT code for the band gap and the permittivities, and pydefect 0.10.1 for the correction", "known_error": "Seven anion vacancies' levels were 0.5 eV from measured ones on average."}, "notes": ["The remaining notes are on the crystal's structure and ground state.", "The gap in r²SCAN is typically 20 to 30% too narrow, by our tests."], "caution": "Some of these results are doubtful; see the notes after them.", "values": {"host_band_gap_eV": 2.1, "stable_charges": [2, 0], "further_charges_may_be_stable": true, "transition_levels": [{"charges": "+2/0", "above_valence_band_eV": 0.99, "below_conduction_band_eV": 1.11}]}, "structure": {"cell": {"a": 13.464, "b": 4.078, "c": 7.037, "beta": 100.39}, "sites": [["Zn", "2a", 0, 0, 0], ["Zn", "2a", 0.2278, 0, 0.748], ["Zn", "2a", 0.4718, 0, 0.4433], ["Zn", "2a", 0.7437, 0, 0.2031], ["Te", "2a", 0.4256, 0, 0.7915], ["Te", "2a", 0.6692, 0, 0.5256], ["S", "2a", 0.1784, 0, 0.0482], ["S", "2a", 0.921, 0, 0.275]], "relaxed_in": "r²SCAN", "starting_structure": "a calculated one from the Alexandria database"}, "ground_state": {"method": "r²SCAN", "program": "our DFT code", "energy_above_hull_meV_per_atom": 50, "magnetic_order": "none"}, "notes_on_the_results": {"notes": ["Charges from +2 to 0 were calculated, in a supercell of 48 atoms whose images lie 10.7 Å apart. There, at one mean-value k-point, away from Γ, VASP relaxed eight defect structures with PBEsol, and then, with r²SCAN, the best at each charge that the defect held. A relaxation stops, often at its first step in the second functional, once it is predicted to gain under 4 meV more in the first or 8 meV in the second, and that gain is counted. One that runs out of steps may have up to 50 meV left. The size correction (after Kumagai and Oba) uses a static permittivity of 9.8 to 10.2 by axis. Of two sites it is on the one that is lowest at a charge of +2, by 0.02 eV in PBEsol. Its other charges were started only there, and on another site its levels may differ.", "VASP then ran HSE06 on four of the defect's structures and on the perfect cell, with the atoms held. Those are the states that were stable in r²SCAN or might become so, and the hybrid hasn't tested any other charge. The valence-band top is the perfect cell's highest level, moved by r²SCAN's step from its k-point to the true top, and the gap of 2.1 eV is HSE06's by our DFT code. These values leave out spin–orbit coupling, which narrows the ground state's gap by 0.10 eV.", "As the Fermi level rises through the gap, the defect's charge seems to go from +2 to 0. (+2/0) lies 0.99 eV above the valence-band top and 1.11 eV below the conduction-band bottom. It takes more than one electron at once (negative U), and there the charge +1 lies 0.44 eV higher. No negative state was found to be stable in the gap.", "Counting from the valence-band top, the study from r²SCAN's energies, in the same gap, has (+2/0) at 0.89 eV.", "At a charge of +2, its 4 nearest Zn (at first 2.60 to 2.63 Å away) move about 0.5 Å outwards. At a charge of 0, its 4 nearest Zn (at first 2.60 to 2.63 Å away) move by up to 0.5 Å outwards and 0.6 Å inwards.", "No run was made at a negative charge, since the search stops where PBEsol shows no level of the defect's own for more electrons, so such a state isn't ruled out.", "The study in r²SCAN has these doubts, which the hybrid hasn't tested. With the Fermi level at the conduction-band bottom, S on Te's site and a distant vacancy of S together cost 1.4 eV less, so there this vacancy may turn into such a pair. A separate search, for the crystal's doping limits, found this defect lower, with a formation energy at the valence-band top of 5.50 eV at a charge of −2, though perhaps on another site. So a stable charge or a level may be missing or wrong here."]}, "run_times": {"this_property": ["Our DFT code, r²SCAN single point (8 atoms, 60 k-points): 5 s on 4 vCPUs (Intel Xeon 6975P-C).", "Our DFT code, HSE06 single point with band energies (8 atoms, 64 k-points, bands at 1 k-point): 79 s on 16 vCPUs (AMD EPYC).", "Our DFT code, r²SCAN single point with band energies (8 atoms, 96 k-points, bands at 4 k-points): 18 s on 4 vCPUs (Intel Xeon Platinum 8488C).", "Our DFT code, r²SCAN DFPT Γ-point phonons, permittivity and Born charges with their ground state (8 atoms, 80 k-points, 640-point k-mesh for the density and further k-points of its own for the field's response): 95 s on 16 vCPUs (AMD EPYC).", "pydefect, finite-size charge corrections, 16 runs: 2 to 3 s each on 4 vCPUs (AMD EPYC), summing to 37 s.", "Its runs, timed or not, include those on the perfect crystal, and the semilocal search for the defect's structures."]}}